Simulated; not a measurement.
{"material": "amorphous Si₄₈Se₅₂", "nominal_atomic_percent": {"Se": 52.0, "Si": 48.0}, "how_its_cells_were_made": "A learned potential (a NEP) cooled 6 melts of about 100 atoms (starting temperature 1200 K) at 0.7 K/ps, under 0.3 GPa, and another, PET-MAD, annealed them. VASP, in r²SCAN+rVV10 without spin, then relaxed each glass's atoms and volume at 0 K. The melts were cooled under a load, which was chosen to bring six trial glasses near their measured densities. So fast a quench leaves more disorder than a real glass has, and the composition may really crystallise or unmix.", "cells": 6, "density": {"method": "The volume that VASP's r²SCAN+rVV10 gave after the learned potential's quench.", "known_error": "It was about 4% under the measured density in 32 chalcogenide glasses and films.", "g_per_cm3": 3.23}, "thermal_conductivity": {"method": "Calculated by the harmonic theory of Allen and Feldman, in r²SCAN+rVV10 without spin, by our plane-wave PAW DFT code. That relaxed each cell's atoms again at its volume, to 0.003 eV/Å, and found its force constants by perturbation theory, at 300 eV and Γ. They were interpolated to 4×4×4 wavevectors, with the long-ranged forces of the Born charges. A mode's diffusivity sums its couplings to the others by the heat flux, and we gave that sum's delta function a Gaussian's standard deviation of 0.58 to 0.61 meV, which is four spacings of the lower half of the modes. The modes have Bose–Einstein statistics, and the structure is frozen at every temperature. Anharmonicity, the long free paths of sound waves, any electrons' heat and a film's interfaces are left out.", "known_error": "It usually reads low, and it failed its check on changes. For about 35 chalcogenide glasses and films at room temperature, it gave a median of about 0.75 of the measured value, and 0.6 to 1.15 for eight in ten. Most bulk selenides read about 0.7, as did Ge₂Sb₂Te₅, the best-measured film, while one laboratory's films and two Te-rich glasses mostly read high. It followed the changes among bulk Ge–Ga–Se glasses, but among like tellurides it did worse than assuming none. Other temperatures are unchecked, and many such glasses soften or crystallise below 600 K.", "numerical_tests": "In tests on about ten chalcogenide cells, another k-point moved the value at 300 K by up to 4%, and the recommended 500 eV by about 1% at most. Leaving out the Born charges' forces lowered it by 2 to 6%. VASP's force constants, with our own sum, gave 7% more in one cell. Twice the atoms moved GeSe₂'s by −1 ± 3%.", "at_300_k_w_per_m_k": 0.201, "its_standard_error_over_the_cells": 0.006, "by_cell_at_300_k_w_per_m_k": {"1": 0.182, "2": 0.224, "3": 0.199, "4": 0.208, "5": 0.195, "6": 0.198}, "thermal_diffusivity_at_300_k_mm2_per_s": 0.156, "by_temperature_w_per_m_k": {"100 K": 0.155, "150 K": 0.176, "200 K": 0.188, "250 K": 0.196, "300 K": 0.201, "400 K": 0.206, "500 K": 0.209, "600 K": 0.211}}, "minimum_thermal_conductivity": {"method": "Cahill and Pohl's formula, for comparison, with the speeds of sound from Voigt's averages of VASP's r²SCAN+rVV10 elastic constants. For those a learned potential proposed how the ions follow a strain.", "known_error": "It reads high. For about 35 chalcogenides, the value at 300 K was a median 1.3 times the measured one, and 1.1 to 2.1 for eight in ten. Such cells' Young's moduli average about 14% under the measured ones, so the speeds are probably a little low.", "longitudinal_and_transverse_speeds_km_per_s": [3.3, 1.89], "at_300_k_w_per_m_k": 0.41, "at_high_temperature_w_per_m_k": 0.43}, "thermodynamics": {"method": "Our harmonic sums over the same r²SCAN+rVV10 modes of our DFT code, at constant volume.", "known_error": "They weren't checked against measurements. They leave out anharmonicity, expansion, the glass transition and the configurational entropy.", "heat_capacity_j_per_g_k": {"100 K": 0.232, "150 K": 0.3, "200 K": 0.347, "250 K": 0.378, "300 K": 0.398, "400 K": 0.421, "500 K": 0.433, "600 K": 0.44}, "vibrational_entropy_at_300_k_j_per_k_and_mole_of_atoms": 31.0, "zero_point_energy_mev_per_atom": 44.0}, "vibrations": {"method": "Our sums over the same harmonic r²SCAN+rVV10 modes and Allen–Feldman diffusivities of our DFT code, with the cells pooled. A participation ratio is 1 where all atoms share a mode's energy equally.", "known_error": "They weren't checked against measurements. In four cells of various glasses, VASP's wavenumbers agreed within about 5 cm⁻¹ (root mean square). So small a cell describes the lowest band poorly, and overstates a localised mode's participation ratio.", "columns": ["per cent of the modes", "their mean diffusivity in mm²/s", "per cent of the conductivity at 300 K", "their mean participation ratio at Γ", "per cent of the infrared intensity at Γ, by the Born charges of every cell"], "by_wavenumber_per_cm": {"0 to 50": [8.6, 0.416, 26.3, 0.27, 0.3], "50 to 100": [18.0, 0.231, 30.3, 0.31, 1.3], "100 to 150": [16.9, 0.152, 18.4, 0.37, 2.2], "150 to 200": [8.8, 0.11, 6.7, 0.33, 3.3], "200 to 250": [5.7, 0.078, 3.0, 0.22, 3.8], "250 to 300": [4.1, 0.073, 1.9, 0.23, 9.7], "300 to 350": [5.5, 0.051, 1.7, 0.17, 13.9], "350 to 400": [8.1, 0.079, 3.6, 0.18, 34.9], "400 to 450": [11.2, 0.089, 5.2, 0.21, 19.0], "450 to 500": [8.9, 0.058, 2.6, 0.16, 9.2], "500 to 550": [3.8, 0.013, 0.2, 0.07, 2.1], "550 to 600": [0.4, 0.001, 0.0, 0.03, 0.3]}}, "dielectric_response": {"method": "Perturbation theory in r²SCAN+rVV10 by our DFT code, on one shifted k-point, with the ions' part from the harmonic modes at Γ. One soft mode can dominate that part in a cell, so these are medians over every cell.", "known_error": "These weren't checked against measurements, and defect levels in a quenched cell's gap can inflate them. In 99 chalcogenide cells the electronic constant was a median 6% above that of a method in VASP, and the static one 9%. In cell 4, the program warned that the k-points may be too few for this response.", "electronic_dielectric_constant": 6.18, "static_dielectric_constant": 7.93, "mean_born_charges_e": {"Se": -1.25, "Si": 1.36}}, "run_times": ["r²SCAN+rVV10 relaxation, perturbation theory with a field and Allen–Feldman sums in our DFT code, 6 runs (100 atoms): 616 to 765 s each on 16 vCPUs (AMD EPYC)."]}